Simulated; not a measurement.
{"formula": "Li4TaNb3O12", "space_group": "R3", "property": "point defect", "of": {"defect": "Nb on Ta's site"}, "method": {"name": "HSE06 supercell at one k-point, with the atoms relaxed from where r²SCAN left them after a search in PBEsol, and corrected for its size, with r²SCAN's changes of energy in a larger supercell of 220 atoms", "program": "VASP 6.6.1, with our DFT code for the band gap and the permittivities, and pydefect 0.10.1 for the correction", "known_error": "This sort of defect wasn't checked systematically, but donors' levels deeper than 0.1 eV were 0.3 eV from measured ones on average, and anion vacancies' 0.5 eV; those tests had no larger supercell and no relaxation in the hybrid."}, "notes": ["Charges from +4 to −2 were calculated, in a supercell of 80 atoms whose images lie 10.3 Å apart. There, at one mean-value k-point, away from Γ, VASP relaxed 39 defect structures with PBEsol, and then, with r²SCAN, the best at each charge that the defect held. A relaxation stops, often at its first step in the second functional, once it is predicted to gain under 4 meV more in the first or 8 meV in the second, and that gain is counted. One that runs out of steps may have up to 50 meV left. The size correction (after Kumagai and Oba) uses a static permittivity of 26 to 41 by axis.", "Where Nb has a partly filled d or f shell, its levels are less sure, since its starting structures and spins are r²SCAN's, and a hybrid too can misplace such a shell.", "The remaining notes are on the crystal's structure and ground state.", "In a wide-gap oxide of Ti, V, Nb, Ta, Mo or W, the gap in r²SCAN is typically 0 to 15% below the measured edge of absorption, by our tests."], "caution": "Some of these results are doubtful; see the notes after them.", "structure": {"cell": {"a": 5.137, "c": 27.725}, "sites": [["Li", "3a", 0, 0, 0], ["Li", "3a", 0, 0, 0.248], ["Li", "3a", 0, 0, 0.4984], ["Li", "3a", 0, 0, 0.7486], ["Ta", "3a", 0, 0, 0.3573], ["Nb", "3a", 0, 0, 0.1076], ["Nb", "3a", 0, 0, 0.6077], ["Nb", "3a", 0, 0, 0.8577], ["O", "9b", 0.0099, 0.3783, 0.4732], ["O", "9b", 0.0105, 0.6318, 0.723], ["O", "9b", 0.0101, 0.6316, 0.2232], ["O", "9b", 0.0108, 0.3799, 0.9732]], "relaxed_in": "r²SCAN", "starting_structure": "an ordered model of a disordered alloy, made by putting other elements into a structure from the Materials Project or the Crystallography Open Database and relaxing it with the learned potential PET-OMat"}, "values": {"host_band_gap_eV": 5.11, "stable_charges": [4, 3, 2, 0], "further_charges_may_be_stable": true, "transition_levels": [{"charges": "+4/+3", "above_valence_band_eV": 0.89, "below_conduction_band_eV": 4.22}, {"charges": "+3/+2", "above_valence_band_eV": 1.0, "below_conduction_band_eV": 4.11}, {"charges": "+2/0", "above_valence_band_eV": 1.03, "below_conduction_band_eV": 4.09}]}, "ground_state": {"method": "r²SCAN", "program": "our DFT code", "energy_above_hull_meV_per_atom": 1, "magnetic_order": "none"}, "notes_on_the_results": {"notes": ["VASP then relaxed the perfect cell and seven of the defect's structures in HSE06, on the same lattice. The perfect cell's atoms moved by up to 0.02 Å, which gained 0.14 eV, and the defect's structures were given the same moves beforehand. The valence-band top is the perfect cell's highest level, moved by r²SCAN's step from its k-point to the true top. The gap of 5.11 eV is HSE06's by our DFT code on r²SCAN's structure, plus the 0.08 eV by which relaxing widened it at the cell's k-point. These values leave out spin–orbit coupling, which narrows the ground state's gap by 0.05 eV.", "With r²SCAN, VASP also relaxed the states that are stable or nearly so in a larger supercell, of 220 atoms whose images lie 13.6 Å apart, and corrected them likewise. That changed their energies by +0.06 eV at +4, +0.01 eV at +3, 0.00 eV at +2, −0.01 eV at +1, 0.00 eV at 0, +0.08 eV at −1 and +0.11 eV at −2. HSE06 wasn't run in that cell, and its energies at those charges are given the same changes.", "As the Fermi level rises through the gap, the defect's charge goes from +4 to +3, then +2, then 0. (+4/+3) lies 0.89 eV above the valence-band top and 4.22 eV below the conduction-band bottom. (+3/+2) lies 1.00 eV above the valence-band top and 4.11 eV below the conduction-band bottom. (+2/0) lies 1.03 eV above the valence-band top and 4.09 eV below the conduction-band bottom. It takes more than one electron at once (negative U), and there the charge +1 lies 0.36 eV higher. No negative state was found to be stable in the gap.", "Counting from the valence-band top, the study from r²SCAN's energies, in HSE06's gap of 5.03 eV on r²SCAN's structure, has (+4/+3) at 0.76 eV; (+3/0) at 0.92 eV.", "At a charge of 0, it has 6 O at 1.88 to 2.14 Å, where Ta had 6 O at 1.88 to 2.11 Å. At a charge of +2, it has 6 O at 1.85 to 2.16 Å, where Ta had 6 O at 1.88 to 2.11 Å, and lies 0.3 Å off the site, and one O atom has moved 1.0 Å off its site. At a charge of +3, with one unpaired electron and 90% of the atoms' spin on two O, it has 6 O at 1.84 to 2.26 Å, where Ta had 6 O at 1.88 to 2.11 Å, and lies 0.4 Å off the site, and one O atom has moved 1.2 Å off its site. At a charge of +4, it has 5 O at 1.84 to 2.19 Å, where Ta had 6 O at 1.88 to 2.11 Å (of which 1 O is now 2.65 Å away), and lies 0.4 Å off the site, and one O atom has moved 1.7 Å off its site.", "The defect's own relaxation in HSE06 gained 0.08 eV at +4, 0.06 eV at +3, 0.03 eV at +2, 0.03 eV at +1 and 0.00 eV at 0.", "The following capture's numbers are only for information, and aren't settled, since one of its two states isn't counted as stable. At a charge of +2 the defect can capture an electron from the conduction-band bottom, which frees 3.73 eV. The atoms then move, by 6.1 amu^½ Å in mass-weighted distance, and give 3.12 eV to phonons, so the emission peaks at 0.61 eV. Of that relaxation, 0.19 eV is the correction for the cell's size, mostly for the ions' polarisation beyond it. The motion and its forces are only those within the cell. By the forces that set off that motion, the phonons' mean energy is 22 meV, and so the Huang–Rhys factor is 144. That makes the band 0.61 eV wide at half its height in the cold, and 0.97 eV at 300 K. The two states' parabolas cross 0.03 eV up, which is the classical barrier to capture without light. Any error in HSE06's gap passes into these energies. This capture is at the level (+2/+1), 1.38 eV above the valence-band top and 3.73 eV below the conduction-band bottom. That isn't among the levels above, since the state at a charge of +1 misses being stable by 0.36 eV where it comes nearest. In that state, with one unpaired electron and 76% of the atoms' spin on one O, it has 6 O at 1.86 to 2.15 Å, where Ta had 6 O at 1.88 to 2.11 Å.", "These further numbers aren't settled. States at a charge of −1 and −2 aren't counted, since a carrier is held only weakly or loosely, and a distortion that wasn't calculated might trap it. If they are counted, then by HSE06's own states, at +4, +3, +2, +1, 0, −1 and −2, (0/−1) lies 0.48 eV below the conduction-band bottom, and (−1/−2) lies 0.47 eV below the conduction-band bottom. The energy of so spread an electron depends on the cell. At its one k-point, the perfect crystal's lowest empty level lies 0.00 eV above the conduction-band bottom, and the electron gains up to 0.15 eV by exchange with itself.", "An electron that might trap itself beside it wasn't sought. This Nb has no valence electron left to give once the defect's charge is 0, so at +2 and +4 the further holes are on the host's atoms, some of which may have formed a new bond. Only the nearest neighbours are listed, so longer bonds may be left out.", "The charge +3 is stable by only 0.05 eV, which is within this method's error, so it may not be stable at all. In the study in r²SCAN, but for the move of the valence-band top to HSE06's, the last hole at a charge of +4, +3 and +2 is bound hardly more deeply, if at all, than one that traps itself in the perfect crystal, which gains 0.73 eV with its self-interaction avoided. So it may belong or pass to the host, and those charges may not be stable. In such a compound of Nb and Ta, HSE06's gap may be too wide as well as too narrow, and the levels' depths err with it."]}, "run_times": {"this_property": ["Our DFT code, r²SCAN single point (20 atoms, 49 k-points): 5 s on 4 vCPUs (AMD EPYC 9R45).", "Our DFT code, HSE06 single point with band energies (20 atoms, 32 k-points, bands at 6 k-points): 65 s on 16 vCPUs (AMD EPYC).", "Our DFT code, r²SCAN single point with band energies (20 atoms, 108 k-points, bands at 4 k-points): 17 s on 4 vCPUs (AMD EPYC).", "Our DFT code, r²SCAN DFPT Γ-point phonons, permittivity and Born charges with their ground state (20 atoms, 49 k-points, further k-points of its own for the field's response): 37 s on 16 vCPUs (AMD EPYC).", "pydefect, finite-size charge corrections, 60 runs: 2 to 5 s each on 4 vCPUs, summing to 2.4 min.", "Its runs, timed or not, include those on the perfect crystal, and the semilocal search for the defect's structures."]}}